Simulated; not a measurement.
{"formula": "Li2TaNbO6", "space_group": "R3", "property": "electronic permittivity and Born charges", "method": {"name": "HSE06 perturbation theory, with the ions held, on the structure from r²SCAN", "program": "dft", "known_error": "In our tests of HSE06 on 19 crystals without moments, the electronic permittivity was typically 2% from the measured one, and at worst 35% too low."}, "notes": ["The indices and the reflectance, at normal incidence, hold well below the gap and above the vibrations, and the polarisability is by Clausius and Mossotti's relation. A single permittivity is a mean over directions, and the single index and the reflectance follow from the mean electronic permittivity. The principal indices are listed lowest first, and the birefringence is their spread.", "Tensors have x along a and y in the plane of a and b, and a Born tensor is that of the atom at its site's listed position, with a row for each direction of the field. An element's sites are numbered in the structure's order.", "The structure's stability wasn't tested in HSE06.", "The values leave out spin–orbit coupling.", "The remaining notes are on the crystal's structure and ground state.", "In a wide-gap oxide of Ti, V, Nb, Ta, Mo or W, the gap in r²SCAN is typically 0 to 15% below the measured edge of absorption, by our tests."], "values": {"electronic_permittivity": 4.48, "refractive_index": 2.12, "principal_refractive_indices": [2.1, 2.125, 2.125], "birefringence": 0.025, "reflectance_below_the_gap": 0.128, "electronic_polarisability_Å3_per_formula_unit": 13.5, "electronic_permittivity_tensor": [[4.52, 0, 0], [0, 4.52, 0], [0, 0, 4.41]], "born_charges_e": [{"site": "Li1", "mean": 1.14, "tensor": [[1.18, -0.22, 0], [0.22, 1.18, 0], [0, 0, 1.07]]}, {"site": "Li2", "mean": 1.13, "tensor": [[1.19, 0.19, 0], [-0.19, 1.19, 0], [0, 0, 1.01]]}, {"site": "Ta", "mean": 7.06, "tensor": [[7.16, 1.46, 0], [-1.46, 7.16, 0], [0, 0, 6.85]]}, {"site": "Nb", "mean": 6.99, "tensor": [[7.11, -1.34, 0], [1.34, 7.11, 0], [0, 0, 6.74]]}, {"site": "O1", "mean": -2.71, "tensor": [[-1.64, 0.18, 0.11], [0.27, -3.87, -1.73], [0.14, -1.7, -2.63]]}, {"site": "O2", "mean": -2.72, "tensor": [[-3.13, 1.17, -1.48], [1.14, -2.46, 1.03], [-1.37, 1.0, -2.59]]}]}, "structure": {"cell": {"a": 5.136, "c": 13.84}, "sites": [["Li", "3a", 0, 0, 0], ["Li", "3a", 0, 0, 0.4965], ["Ta", "3a", 0, 0, 0.7152], ["Nb", "3a", 0, 0, 0.2159], ["O", "9b", 0.0456, 0.3437, 0.7814], ["O", "9b", 0.0466, 0.7029, 0.2817]], "relaxed_in": "r²SCAN", "starting_structure": "an ordered model of a disordered alloy, made by putting other elements into a structure from the Materials Project or the Crystallography Open Database and relaxing it with the learned potential PET-OMat"}, "ground_state": {"method": "r²SCAN", "program": "dft", "energy_above_hull_meV_per_atom": 2, "magnetic_order": "none"}, "run_times": {"this_property": ["HSE06 single point (10 atoms, 3×3×3 k-mesh): 5 s on 16 vCPUs (AMD EPYC).", "HSE06 DFPT permittivity and Born charges with their ground state (10 atoms, 3×3×3 k-mesh, 4×4×4 k-mesh for the field's response in a reduced basis, 3×3×3 k-mesh for the exact exchange in that response): 4.8 min on 16 vCPUs (AMD EPYC).", "Together these used 78 vCPU-minutes."]}}